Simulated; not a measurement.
{"formula": "BaAg2SnS4", "space_group": "I222", "property": "an insulator's quasiparticle gap, as photoemission measures it", "method": {"name": "G₀W₀, starting from the crystal as relaxed in r²SCAN", "program": "dft", "settings": {"start": "HSE06"}, "as_run": ["G₀W₀ from HSE06, by the DFT code, on the structure that r²SCAN relaxed in the DFT code, with the screening's full dependence on frequency and without spin–orbit coupling or phonons."], "by_quantity": ["band gap, least direct gap: G₀W₀ from HSE06"], "in_general": "One step of many-body perturbation theory corrects a starting functional's band edges for screened exchange and correlation. Excitons, phonons and spin–orbit coupling, which usually lower absorption edges, are left out. Started from r²SCAN it averaged 0.1 eV above 24 simple solids' measured gaps, and started from HSE06 0.3, scattering by 0.2. Those tests extrapolated the basis, where this calculation takes the DFT code's correction for it, and their errors needn't hold where compact d or f levels form a band edge. The DFT code calculates the quasiparticle levels. Our own scripts extrapolate them in k-points, apply the DFT code's correction for the incomplete basis, interpolate the corrections onto the crystal's denser bands, and for heavy atoms may estimate spin–orbit coupling from its effect in r²SCAN."}, "notes": ["G₀W₀ from HSE06, by the DFT code, on the structure that r²SCAN relaxed in the DFT code, with the screening's full dependence on frequency and without spin–orbit coupling or phonons."], "caution": "Some of these results are doubtful; see the notes after them.", "structure": {"cell": {"a": 6.862, "b": 7.232, "c": 8.188}, "sites": [["Ag", "4i", 0, 0, 0.3134], ["Ba", "2b", 0.5, 0, 0], ["Sn", "2d", 0, 0.5, 0], ["S", "8k", 0.2031, 0.3088, 0.1701]], "relaxed_in": "r²SCAN", "starting_structure": "a measured one from the Crystallography Open Database"}, "values": {"band_gap_by_G₀W₀_from_HSE06_in_eV": 1.96, "least_direct_gap_by_G₀W₀_from_HSE06_in_eV": 2.67, "excess_of_the_least_direct_gap_over_the_band_gap_by_G₀W₀_from_HSE06_in_eV": 0.71}, "notes_on_the_results": {"notes": ["Band gap by G₀W₀: 1.96 eV, indirect, from the zone-boundary point k = (0, 0, 1) to Γ. The least direct gap is 2.67 eV, at the zone-boundary point k = (0, 0, 1). Here k is in the reciprocal axes of the conventional cell.", "In HSE06, G₀W₀'s two edge states lie 1.39 eV apart. With bare exact exchange in place of HSE06's exchange and correlation they would lie 7.1 eV apart, so screening takes back 5.2 eV. The quasiparticles' weights Z are 0.79 at the top and 0.82 at the bottom.", "Convergence: 64 k-points, with the screening and the empty bands cut off at 100 eV, give an unconverged 1.64 eV between the final edge states. Extrapolating the mesh, from 32 and 64 points, changes that by −0.01 eV. The DFT code's own correction for the incomplete basis, taken from two further runs on that finer mesh, one without it and one with it and with the program's own choice of bands and screening cutoff, changes those states' separation by +0.34 eV. The numerical error is about ±0.25 eV, mostly from the basis. That error's share from the basis isn't measured for this crystal, but is taken as 40% of the correction, and at least 0.25 eV.", "The compact d levels of Ag converge very slowly with the basis in GW, so where they form a band edge, the gap rests on the DFT code's correction for that basis, and may be off by a few tenths of an eV. Spin–orbit coupling changes r²SCAN's gap by under 0.02 eV."], "on_the_method": {"caveats": ["The compact d levels of Ag converge very slowly with the basis in GW, so where they form a band edge, the gap rests on the DFT code's correction for that basis, and may be off by a few tenths of an eV.", "The numerical error is about ±0.25 eV, mostly from the basis. That error's share from the basis isn't measured for this crystal, but is taken as 40% of the correction, and at least 0.25 eV."], "uncertainty_of_the_calculation": {"band gap": "0.25 eV"}}}, "run_times": {"this_calculation": ["G₀W₀@HSE06 quasiparticle energies with their ground state, 2 runs (8 atoms, 504 bands, 100 eV screening cutoff): 25 s (32 k-points) and 1.8 min (4×4×4 k-mesh) on 16 vCPUs (AMD EPYC).", "G₀W₀@HSE06 quasiparticle energies without the basis correction, with their ground state (8 atoms, 4×4×4 k-mesh, 504 bands, 100 eV screening cutoff): 1.8 min on 16 vCPUs (Intel Xeon).", "G₀W₀@HSE06 quasiparticle energies with the basis correction, with their ground state (8 atoms, 4×4×4 k-mesh, 298 bands, 100 eV screening cutoff): 98 s on 16 vCPUs (Intel Xeon).", "r²SCAN single point with band energies (8 atoms, 5×5×5 k-mesh, bands at 11 k-points): 8 s on 4 vCPUs (AMD EPYC).", "r²SCAN+SOC single point with band energies (8 atoms, 72 k-points, with a search for the band edges over many further k-points): 13 s on 16 vCPUs (AMD EPYC).", "Together these used 94 vCPU-minutes."]}}